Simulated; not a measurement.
{"formula": "PdTa4S8", "space_group": "P6_3/mmc", "property": "relaxed structure and formation energy", "method": {"name": "r²SCAN", "program": "dft", "known_error": "On compounds other than oxides and halides in our tests, it missed measured formation enthalpies by 0.06 eV per atom and volumes by 1.6% on average. Its competing phases and elements may have used any of our builds. Put on one zero, their energies agreed within 0.13 meV per atom in nine of ten, but about one magnetic run in fifty ended in another state."}, "notes": ["A learned potential took the relaxation's first steps, and DFT finished it. No distortion of lower symmetry was looked for, except any that an order of spins or orbitals brings, so the crystal may be unstable against one.", "The values with spin–orbit coupling rest on a further run, with no atom moved and the spins started along c. All the others leave it out.", "The hull is built from a list of measured and predicted phases of these elements, in the same method. Most of those were relaxed by a learned potential and then loosely by DFT, which in a few left the potential's cell as it was.", "In our tests the cohesive energies of 22 transition metals missed by 0.4 eV per atom on average, and a compound carries its elements' errors in proportion.", "The states at the Fermi level are averaged over about 0.1 eV.", "A label such as Ta1 counts that element's sites, in the structure's order.", "The formation energy is relative to fcc Pd (ferromagnetic in r²SCAN, unlike the real metal; the moments lower that metal by about 10 meV per Pd atom), bcc Ta and orthorhombic S₈.", "Our list of phases has no other structure of this formula, so none was compared.", "r²SCAN can give a metal moments that are too large, or that the real one lacks, and can choose the wrong order."], "values": {"formation_energy_eV_per_atom": -1.134, "energy_above_hull_meV_per_atom": 0, "cohesive_energy_eV_per_atom": 5.72, "band_gap_eV": 0.0, "states_at_fermi_level_per_eV_per_atom": 0.46, "unenhanced_sommerfeld_coefficient_mJ_per_K2_per_mol_of_atoms": 1.08, "density_g_per_cm3": 7.49, "volume_Å3_per_atom": 18.52, "magnetic_order": "ferromagnetic", "kind_of_order_is_decided_in_this_method": true, "net_moment_μB_per_formula_unit": 1.23, "formation_energy_with_spin_orbit_eV_per_atom": -1.129, "band_gap_with_spin_orbit_eV": 0.0, "states_at_fermi_level_with_spin_orbit_per_eV_per_atom": 0.47, "dimensions_of_bonding": 3, "is_polar": false, "nearest_neighbours_Å": {"Ta–S": 2.45, "Pd–S": 2.52}, "neighbours": {"Pd": "6 S at 2.52 Å and 2 Ta at 3.11 Å [PdS₆ octahedron, angles 85 to 95°]", "Ta1": "6 S at 2.48 Å, 2 Pd at 3.11 Å and 6 Ta at 3.35 Å [TaS₆ trigonal prism]", "Ta2": "6 S (2 at 2.45 and 4 at 2.48 Å) and 4 Ta (2 at 3.19 and 2 at 3.35 Å) [TaS₆ trigonal prism]", "S1": "3 Ta at 2.45 Å", "S2": "3 Ta at 2.48 Å and 1 Pd at 2.52 Å"}, "lowest_mixture_of_other_formulas": [{"formula": "Ta27S50", "space_group": "P1", "share_of_atoms": 0.868, "formation_energy_eV_per_atom": -1.228, "structure_is_from": "the Materials Project"}, {"formula": "PdS", "space_group": "P4_2/m", "share_of_atoms": 0.103, "formation_energy_eV_per_atom": -0.467, "structure_is_from": "the Materials Project"}, {"formula": "TaPd8", "space_group": "I4/mmm", "share_of_atoms": 0.029, "formation_energy_eV_per_atom": -0.328, "structure_is_from": "OQMD"}], "energy_above_that_mixture_meV_per_atom": -10}, "structure": {"cell": {"a": 6.688, "c": 12.432}, "sites": [["Pd", "2a", 0, 0, 0], ["Ta", "2b", 0, 0, 0.25], ["Ta", "6h", 0.4925, 0.985, 0.25], ["S", "4f", "1/3", "2/3", 0.1199], ["S", "12k", 0.1692, 0.3384, 0.6275]], "relaxed_in": "r²SCAN", "before_relaxation": {"source": "a guess, made by putting other elements into another crystal's structure, and relaxing or resizing it with learned potentials", "space_group": "P6_3/mmc", "cell": {"a": 6.693, "c": 12.355}, "sites": [["Pd", "2a", 0, 0, 0], ["Ta", "2b", 0, 0, 0.25], ["Ta", "6h", 0.4941, 0.9882, 0.25], ["S", "4f", "1/3", "2/3", 0.1209], ["S", "12k", 0.1686, 0.3372, 0.6261]]}}, "notes_on_the_results": {"notes": ["Through its 6 S, Pd shares faces with 2 Ta, and corners with 12 Ta. Through its 6 S, Ta1 shares faces with 2 Pd, and edges with 6 Ta. Through its 6 S, Ta2 shares edges with 6 Ta, and corners with 4 Pd.", "The relaxed crystal is itself among the listed phases, one built by analogy with a form of NiNb₄S₈."]}, "run_times": {"relaxation_and_ground_state": ["The learned potential PET-MAD, first guess at the structure, which DFT may not use (26 atoms): 7 s on 4 vCPUs (AMD EPYC).", "r²SCAN single point, 5 runs (26 atoms): from 18 s (81 k-points, light settings) to 37 s (32 k-points, spin-polarised, light settings) on 4 vCPUs (AMD EPYC), summing to 2.4 min.", "r²SCAN single point, 16 runs (spin-polarised): from 10 s (26 atoms, 108 k-points, light settings) to 4.8 min (52 atoms, 128 k-points) on 16 vCPUs (AMD EPYC), summing to 15 min.", "r²SCAN relaxation, 5 runs (spin-polarised): from 31 s (26 atoms, 108 k-points, 6 steps) to 3.3 min (52 atoms, 48 k-points, 5 steps) on 16 vCPUs (AMD EPYC), summing to 7.5 min.", "r²SCAN single point, 4 runs (spin-polarised, light settings): from 39 s (26 atoms, 81 k-points) to 4.6 min (52 atoms, 54 k-points) on 16 vCPUs (AMD EPYC), summing to 11 min.", "r²SCAN single point with band energies (26 atoms, 180 k-points, bands at 109 k-points, spin-polarised): 56 s on 16 vCPUs (AMD EPYC).", "r²SCAN single point with density of states (26 atoms, 75 k-points, 600-point k-mesh for the density of states, spin-polarised): 38 s on 16 vCPUs (AMD EPYC).", "r²SCAN+SOC single point with density of states (26 atoms, 75 k-points, 600-point k-mesh for the density of states): 2.5 min on 16 vCPUs (AMD EPYC).", "Together these used 10 vCPU-hours."]}}